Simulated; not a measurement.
{"material": "amorphous Al₂O₃", "defect": "P in place of O", "method": "These results are calculated by density functional theory, in the hybrid HSE06 unless a key names another functional. The film is modelled by 6 periodic cells, with no surface, which were chosen from 8 for a low energy and a wide gap. First the learned potential PET-MAD-S 1.6 quenched them from the melt at about 60 K/ps, with springs to keep hot anions from pairing. r²SCAN then aged each by keeping whichever of over 100 local disturbances lowered it, and r²SCAN+rVV10 relaxed it to zero stress. Plain r²SCAN then relaxed its atoms once more. Each site is a random O atom of a cell. The film only relaxes about the defect, and isn't melted or annealed with it, so an impurity that was there during growth may be bonded otherwise. Our plane-wave PAW DFT code relaxed each charge at fixed volume and spin, first in r²SCAN (500 eV) from distorted starts and from the neighbouring charges' structures, and then in HSE06 (450 eV) from the best of those, at the k-point (¼, ¼, ¼), with Γ too for the band edges. Spin–orbit coupling and zero-point motion are left out. Charged cells have Kumagai and Oba's correction, and vertical levels that of Gake et al., both in our own code, with the film's dielectric constants from perturbation theory in r²SCAN, at Γ in one to three of its cells.", "known_error": "In our tests, mostly on vacancies, H and main-group guests in oxides and nitrides, a site's thermodynamic level in HSE06 moved by 0.05 eV in VASP at the same structures (root mean square), by 0.2 in a cell four times as large, and by 0.2 with 60% more starts, which moved a mean of six sites by 0.1. Most hardly moved, and a few by 1 eV or more. Those starts moved HSE06's vertical levels by 0.4 eV, and formation energies in both HSE06 and r²SCAN by 0.2, apart from two sites in Si₃N₄. Where we compared them, HSE06's gaps of such cells lay from about 1.5 eV under measured ones (SiO₂ and AlN) to about 1 over (Nb₂O₅), so whether a level near an edge is in a real film's gap isn't settled.", "check_against_measurements": "In HSE06, eleven vertical levels in amorphous oxides were 0.9 eV from measured absorption, photoemission and detrapping energies (root mean square), which misses our bar of 0.6, though an absorption also has the attraction that these leave out. The error in a change was 1.2 eV, against 2.1 for predicting none. HSE06's thermodynamic levels in two silicate glasses failed against redox potentials in melts: under 80% of pairs were in order, and changes were worse than predicting none. A melt compensates each charge and these cells don't, and the errors follow the defect's charge, by about 1 eV for each unit.", "definitions": "A level is the Fermi level at which two relaxed charges are equal in energy, whatever barrier lies between them. A vertical level keeps the atoms of its first charge, and has no attraction between electron and hole. Each method's edges are its own highest filled and lowest empty levels of the same cell with nothing added. They can be tail states, and they and the film's own traps can lie on the miscoordinated atoms that a fast quench leaves. U is the level at which a charge gains an electron less that at which it loses one. It is given only at sites where every carrier is on or beside the defect, so its mean needn't be the difference of the mean levels. A carrier counts as spread if under about half of it lies in a sphere of 15 atoms' volume. So small a cell can't hold a shallow, hydrogen-like state. A state with no unpaired electron is spin-restricted. Each method has its own state of each charge, which is the lowest that it found, except that one with a spread carrier has to be 0.7 eV lower to count, and one with a carrier trapped elsewhere 0.5 eV. Charges that weren't tried can be lower, as the film itself can trap further carriers. A bond is any contact within 0.45 Å of the covalent radii's sum that no third atom bridges at over 80°. Formation energies have the Fermi level at the method's own valence edge, and exchange atoms with black P and O₂ molecules. They leave out what the glass itself gained, where undoing the defect shows a gain.", "charges_tried": ["+1", "0", "−1"], "sites": 6, "levels": [{"charges": "+1/0", "above_valence_edge_in_hse06_ev": {"mean": 2.89, "standard_deviation": 0.6, "sites": 6}, "below_conduction_edge_in_hse06_ev": {"mean": 2.57, "standard_deviation": 0.68, "sites": 6}, "above_valence_edge_by_site_in_hse06_ev": [2.47, 3.1, 2.89, 2.32, 2.63, 3.96], "above_valence_edge_in_r2scan_ev": {"mean": 1.89, "standard_deviation": 0.59, "sites": 6}}, {"charges": "0/−1", "above_valence_edge_in_hse06_ev": {"mean": 3.16, "standard_deviation": 0.35, "sites": 6}, "below_conduction_edge_in_hse06_ev": {"mean": 2.31, "standard_deviation": 0.37, "sites": 6}, "above_valence_edge_by_site_in_hse06_ev": [3.45, 2.98, 2.69, 3.66, 3.03, 3.14], "above_valence_edge_in_r2scan_ev": {"mean": 2.36, "standard_deviation": 0.35, "sites": 6}}, {"charges": "+1/−1", "above_valence_edge_in_hse06_ev": {"mean": 3.03, "standard_deviation": 0.28, "sites": 6}, "below_conduction_edge_in_hse06_ev": {"mean": 2.44, "standard_deviation": 0.37, "sites": 6}, "above_valence_edge_by_site_in_hse06_ev": [2.96, 3.04, 2.79, 2.99, 2.83, 3.55], "above_valence_edge_in_r2scan_ev": {"mean": 2.13, "standard_deviation": 0.27, "sites": 6}}], "vertical_levels": [{"from_charge": "+1", "to_charge": "0", "above_valence_edge_in_hse06_ev": {"mean": 5.53, "standard_deviation": 0.28, "sites": 4}, "below_conduction_edge_in_hse06_ev": {"mean": 0.02, "standard_deviation": 0.24, "sites": 4}, "above_valence_edge_by_site_in_hse06_ev": [5.86, 5.19, 5.57, 5.48, null, null], "notes_on_hse06": ["At 3 of the 6 sites it lies within the conduction band.", "At 2 of the 6 sites there is no value, as a carrier lay away from the defect, the orbital nearest the gap wasn't the defect's, the changed state wasn't found on it, or a calculation failed. The mean leaves such sites out."]}, {"from_charge": "0", "to_charge": "+1", "above_valence_edge_in_hse06_ev": {"mean": 0.65, "standard_deviation": 0.16, "sites": 6}, "below_conduction_edge_in_hse06_ev": {"mean": 4.82, "standard_deviation": 0.26, "sites": 6}, "above_valence_edge_by_site_in_hse06_ev": [0.68, 0.64, 0.41, 0.65, 0.59, 0.91]}, {"from_charge": "0", "to_charge": "−1", "above_valence_edge_in_hse06_ev": {"mean": 4.54, "standard_deviation": 0.2, "sites": 6}, "below_conduction_edge_in_hse06_ev": {"mean": 0.92, "standard_deviation": 0.28, "sites": 6}, "above_valence_edge_by_site_in_hse06_ev": [4.65, 4.31, 4.32, 4.77, 4.5, 4.72]}, {"from_charge": "−1", "to_charge": "0", "above_valence_edge_in_hse06_ev": {"mean": 1.73, "standard_deviation": 0.32, "sites": 6}, "below_conduction_edge_in_hse06_ev": {"mean": 3.73, "standard_deviation": 0.32, "sites": 6}, "above_valence_edge_by_site_in_hse06_ev": [2.21, 1.64, 1.23, 1.84, 1.79, 1.69]}], "u_by_charge_in_hse06_ev": {"0": {"mean": 0.26, "standard_deviation": 0.8, "sites": 6}}, "states_in_hse06": [{"charge": "+1", "sites_by_where_its_carriers_lie": {"on or beside the defect": 6}, "sites_where_it_is_the_lowest_of_the_charges_tried_somewhere_in_the_gap": 6, "sites_by_unpaired_electrons": {"0": 6}, "sites_with_a_new_bond_between_anions": {"O–P": 6}, "bonds_of_the_added_P": {"Al": {"mean_number": 2.5, "mean_length_angstrom": 2.34}, "O": {"mean_number": 1.0, "mean_length_angstrom": 1.74}}, "formation_energy_in_r2scan_ev": {"mean": 5.21, "standard_deviation": 0.49, "sites": 6}}, {"charge": "0", "sites_by_where_its_carriers_lie": {"on or beside the defect": 6}, "sites_where_it_is_the_lowest_of_the_charges_tried_somewhere_in_the_gap": 3, "sites_by_unpaired_electrons": {"1": 6}, "sites_by_element_with_most_spin": {"P": 6}, "spin_on_the_added_P_where_the_state_has_unpaired_electrons": {"mean": 0.7, "standard_deviation": 0.06, "sites": 6}, "bonds_of_the_added_P": {"Al": {"mean_number": 2.8, "mean_length_angstrom": 2.3}}, "formation_energy_in_r2scan_ev": {"mean": 7.11, "standard_deviation": 0.87, "sites": 6}}, {"charge": "−1", "sites_where_it_is_the_lowest_of_the_charges_tried_somewhere_in_the_gap": 6, "sites_by_unpaired_electrons": {"0": 6}, "bonds_of_the_added_P": {"Al": {"mean_number": 3.5, "mean_length_angstrom": 2.33}}, "formation_energy_in_r2scan_ev": {"mean": 9.47, "standard_deviation": 0.64, "sites": 6}}], "film": {"cells": 6, "atoms_in_a_cell": {"Al": 44, "O": 66}, "atoms_of_all_its_cells_by_number_of_bonds_in_r2scan": {"Al": {"4": 123, "5": 122, "6": 19}, "O": {"2": 13, "3": 342, "4": 41}}, "density_in_r2scan_rvv10_g_per_cm3": 3.18, "static_dielectric_constant_in_r2scan": 7.95, "electronic_dielectric_constant_in_r2scan": 2.79, "gap_in_hse06_ev": 5.46, "gap_in_r2scan_ev": 4.36, "cells_found_to_trap_one_hole_stably_with_nothing_added_in_hse06": "6 of 6", "level_of_that_hole_above_valence_edge_in_hse06_ev": {"mean": 0.62, "standard_deviation": 0.25, "sites": 6}, "cells_found_to_trap_one_electron_stably_with_nothing_added_in_hse06": "0 of 6"}, "run_times": ["a batch of r²SCAN relaxations in our DFT code, 81 runs (110 atoms): 11 to 519 s each on 16 vCPUs (AMD EPYC, Intel Xeon).", "a batch of r²SCAN single points in our DFT code, 6 runs (110 atoms): 9 to 12 s each on 16 vCPUs (AMD EPYC).", "a batch of HSE06 relaxations in our DFT code, 31 runs (2 to 110 atoms): 22 to 365 s each on 16 vCPUs (AMD EPYC).", "a batch of HSE06 single points in our DFT code, 12 runs (110 atoms): 19 to 483 s each on 16 vCPUs (AMD EPYC)."]}